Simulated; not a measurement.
{"formula": "Sr2OSe", "space_group": "P4/nmm", "property": "Bader charges", "method": {"name": "r²SCAN+rVV10, with Bader's analysis of the density", "program": "our DFT code", "known_error": "In our tests on over 100 crystals, our DFT code's and VASP's mean charges of an element differed by 0.01 e in the median, and by about 0.3 e at most, in perchlorates, where our DFT code's match a calculation with all the electrons."}, "notes": ["A Bader charge is not an oxidation state: in a salt it's usually smaller, and in an alloy it also counts how the atoms share the space.", "Our own script averages the atoms' charges, and gives any maximum of the density on a bond between two like atoms of a non-metal or metalloid to those atoms.", "The remaining notes are on the crystal's structure and ground state.", "The gap in r²SCAN+rVV10 is typically 20 to 30% too narrow, by our tests."], "structure": {"origin_choice": 2, "cell": {"a": 4.622, "c": 9.151}, "sites": [["Sr", "2a", 0.75, 0.25, 0], ["Sr", "2c", 0.25, 0.25, 0.3432], ["O", "2c", 0.25, 0.25, 0.0884], ["Se", "2c", 0.25, 0.25, 0.6902]], "relaxed_in": "r²SCAN+rVV10", "starting_structure": "a calculated one from the Alexandria database"}, "values": {"mean_charges_e": {"Sr": 1.52, "O": -1.51, "Se": -1.53}, "mean_basin_volumes_Å3": {"Sr": 18.8, "O": 15.9, "Se": 44.3}}, "ground_state": {"method": "r²SCAN+rVV10", "program": "our DFT code", "energy_above_hull_meV_per_atom": 71, "magnetic_order": "none"}, "run_times": {"this_property": ["Our DFT code, r²SCAN+rVV10 single point with Bader charges (8 atoms, 192 k-points): 11 s on 4 vCPUs (AMD EPYC)."]}}